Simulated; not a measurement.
{"formula": "Ag3TiF7", "space_group": "R3m", "property": "Seebeck coefficient against doping and temperature", "of": {"carriers": "electrons"}, "method": {"name": "Boltzmann equation at a constant relaxation time, on HSE06's bands with spin–orbit coupling, as our own script fitted them to its levels and r²SCAN's", "program": "The DFT code and BoltzTraP2 26.3.1", "known_error": "In our only tests with gaps over 1 eV in r²SCAN, on three oxides and TiCoSb, whose gaps reach 2.2 eV, it fell short of all 14 measured coefficients, typically by a third."}, "notes": ["BoltzTraP2 interpolated the bands from 56 k-points that symmetry leaves distinct, and misses further points near the edges by about 2 meV.", "Each mass is that of one parabolic band with as many electrons and the same conductivity or Seebeck coefficient.", "The values without an axis are for grains of all orientations side by side.", "While one sign of carrier conducts, the coefficient depends on how the relaxation time changes with energy, and not on its length. The second set of values has scattering in proportion to the density of states, which in doped crystals missed measurements by more, nearly always falling short, and sometimes had the wrong sign.", "The highest power factor is sought among the dopings of 10¹⁷ to 10²¹ per cm³ that give the coefficient the carriers' own sign, and leave the Fermi level within 0.5 eV of the gap.", "Doping only moves the Fermi level in the static crystal's bands, which is crude at 10²¹ per cm³. Phonon drag and polarons are left out, and whether the crystal can be so doped or so heated isn't calculated.", "The remaining notes are on the crystal's structure and ground state.", "r²SCAN puts Cu's and Ag's filled d levels too high, so such a compound's gap is typically 1 to 2 eV too narrow, and can close."], "values": {"net_doping_per_cm3": [1e+18, 1e+19, 1e+20, 1e+21], "seebeck_coefficient_microvolt_per_K": {"300 K": [-446, -253, -92, -21], "600 K": [-538, -341, -159, -41], "900 K": [-592, -394, -205, -62]}, "seebeck_coefficient_with_scattering_by_density_of_states_microvolt_per_K": {"300 K": [-395, -206, -60, 1], "600 K": [-485, -290, -114, -1], "900 K": [-536, -339, -152, -7]}, "seebeck_coefficient_by_axis_microvolt_per_K": {"a": {"300 K": [-446, -253, -92, -20], "600 K": [-537, -341, -158, -39], "900 K": [-590, -393, -203, -59]}, "c": {"300 K": [-446, -253, -93, -22], "600 K": [-538, -342, -160, -44], "900 K": [-593, -396, -206, -65]}}, "conductivity_over_relaxation_time_1e18_per_ohm_m_s": {"300 K": [0.04, 0.4, 3.8, 28], "600 K": [0.038, 0.38, 3.6, 27], "900 K": [0.035, 0.35, 3.4, 25]}, "conductivity_over_relaxation_time_by_axis_1e18_per_ohm_m_s": {"a": {"300 K": [0.036, 0.35, 3.4, 24], "600 K": [0.034, 0.34, 3.2, 23], "900 K": [0.032, 0.32, 3.1, 22]}, "c": {"300 K": [0.048, 0.48, 4.5, 35], "600 K": [0.045, 0.45, 4.4, 34], "900 K": [0.043, 0.43, 4.2, 32]}}, "fermi_level_above_the_conduction_band_bottom_eV": {"300 K": [-0.07, 0.0, 0.1, 0.44], "600 K": [-0.19, -0.07, 0.08, 0.43], "900 K": [-0.34, -0.16, 0.04, 0.41]}, "conductivity_mass_in_electron_masses": {"300 K": [0.71, 0.71, 0.75, 1.0], "600 K": [0.75, 0.75, 0.78, 1.1], "900 K": [0.79, 0.8, 0.82, 1.1]}, "seebeck_mass_in_electron_masses": {"300 K": [0.69, 0.69, 0.71, 0.69], "600 K": [0.7, 0.71, 0.71, 0.7], "900 K": [0.71, 0.71, 0.72, 0.7]}, "highest_power_factor_over_relaxation_time_1e10_W_per_m_K2_s": {"300 K": 3.4, "600 K": 9.2, "900 K": 16}, "doping_at_that_power_factor_per_cm3": {"300 K": 5e+19, "600 K": 1e+20, "900 K": 2e+20}, "seebeck_coefficient_at_that_power_factor_microvolt_per_K": {"300 K": -130, "600 K": -138, "900 K": -149}, "gap_of_these_bands_eV": 3.3}, "structure": {"cell": {"a": 7.198, "c": 9.718}, "sites": [["Ag", "9b", 0.1387, 0.8613, 0], ["Ti", "3a", 0, 0, 0.6222], ["F", "3a", 0, 0, 0.4251], ["F", "9b", 0.1188, 0.8812, 0.7574], ["F", "9b", 0.1834, 0.8166, 0.2424]], "relaxed_in": "r²SCAN", "starting_structure": "a calculated one from the Alexandria database"}, "ground_state": {"method": "r²SCAN", "program": "dft", "energy_above_hull_meV_per_atom": 31, "magnetic_order": "none"}, "notes_on_the_results": {"notes": ["The bands are r²SCAN's, corrected by a fit to HSE06's own levels at 38 k-points. Near the edges the fit misses a point that is left out of it by about 4 meV, on average.", "The bands have a gap of 3.30 eV, against a gap of 1.90 eV in r²SCAN with spin–orbit coupling.", "Within 0.3 eV of their bottom, the conduction bands have minima at Γ (one valley)."]}, "run_times": {"this_property": ["r²SCAN+SOC single point with band energies, 2 runs (11 atoms, 80 k-points): 19 s (bands at 52 k-points) and 22 s (bands at 44 k-points) on 16 vCPUs (Intel Xeon).", "r²SCAN+SOC single point with band energies, 2 runs (11 atoms, 80 k-points): 30 s (bands at 4 k-points) and 34 s (bands at 8 k-points) on 4 vCPUs (Intel Xeon).", "Gaussian-process model of a hybrid's correction to the bands, 3 runs: 1 s each on 4 vCPUs (AMD EPYC), summing to 3 s.", "HSE06+SOC single point with band energies, 2 runs (11 atoms, 32 k-points, light settings): 3.0 min (bands at 12 k-points) and 6.0 min (bands at 18 k-points) on 16 vCPUs (Intel Xeon).", "BoltzTraP2, band interpolation and Boltzmann transport (11 atoms, 28 bands, 56 irreducible k-points): 8 s on 4 vCPUs (AMD EPYC).", "BoltzTraP2, band interpolation and search for valleys (11 atoms, 28 bands, 56 irreducible k-points): 2 s on 4 vCPUs (AMD EPYC).", "Together these used 2.6 vCPU-hours."]}}